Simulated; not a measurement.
{"series": "The ions of Sc(OMe)ₙ, in the gas", "what_changes": "the number of OMe ligands, n", "about": "These values are gathered from the members' own records, and the series may have further members that aren't given here. A pair of members is compared in the methods that have both. The methods disagree on it if two put it in opposite orders, each by more than any stated margin, and it's otherwise too close to tell if one is within that margin. Signs are counted likewise. A percentage is null where the mean size is within the margin. Agreement between methods doesn't show that they're right.", "quantities": [{"quantity": "the vertical ionisation energy, in eV", "methods_and_checks": ["Single points in PySCF, in a triple-zeta basis with diffuse functions (quadruple zeta for CCSD(T)), on ωB97X-D3(BJ) structures, with a shared spin–orbit shift and, unless the value is vertical, zero-point energy. A member may never have been made. The check that follows covers only the members that are marked as within it. On 24 measured vertical ionisation energies of transition metals' compounds (d⁰ and d¹⁰ halides and oxides, metallocenes and two carbonyls), ωB97M-V is off by a mean of 0.22 eV (2.3%), which passes the limit of 5% that was set beforehand, as do its trends."], "members": [{"member": "Sc(OMe)", "note": "ωB97M-V is 0.42 eV from CCSD(T) for this value, so the main value is unsure. The lowest state of Sc(OMe)⁺ at the neutral's structure differs from the neutral's by more than one electron's orbital, so a spectrum's first strong band may be another's. Its own record has more doubts.", "ωB97M-V": 6.12, "PBE0-D3(BJ)": 5.97, "r²SCAN-D4": 5.88, "B2GP-PLYP-D3(BJ)": 6.26, "CCSD(T)": 6.54}, {"member": "Sc(OMe)2", "ωB97M-V": 5.78, "PBE0-D3(BJ)": 5.81, "r²SCAN-D4": 5.69, "B2GP-PLYP-D3(BJ)": 5.79, "CCSD(T)": 5.85}, {"member": "Sc(OMe)3", "ωB97M-V": 9.48, "PBE0-D3(BJ)": 8.85, "r²SCAN-D4": 8.42, "B2GP-PLYP-D3(BJ)": 9.22, "CCSD(T)": 9.55}], "agreement": {"margin": 0.05, "all methods": {"on_each_member's_sign": {"agree": 3, "disagree": 0}, "on_each_pair's_order": {"agree": 3, "disagree": 0}}, "PBE0-D3(BJ) against ωB97M-V": {"on_each_member's_sign": {"agree": 3, "disagree": 0}, "on_each_pair's_order": {"agree": 3, "disagree": 0}, "mean_difference": -0.25, "mean_absolute_difference_as_percent_of_the_mean_size": 3.8, "mean_absolute_difference_in_changes_between_members_as_percent_of_their_mean_size": 17.8}, "r²SCAN-D4 against ωB97M-V": {"on_each_member's_sign": {"agree": 3, "disagree": 0}, "on_each_pair's_order": {"agree": 3, "disagree": 0}, "mean_difference": -0.463, "mean_absolute_difference_as_percent_of_the_mean_size": 6.5, "mean_absolute_difference_in_changes_between_members_as_percent_of_their_mean_size": 26.2}, "B2GP-PLYP-D3(BJ) against ωB97M-V": {"on_each_member's_sign": {"agree": 3, "disagree": 0}, "on_each_pair's_order": {"agree": 3, "disagree": 0}, "mean_difference": -0.0367, "mean_absolute_difference_as_percent_of_the_mean_size": 1.9, "mean_absolute_difference_in_changes_between_members_as_percent_of_their_mean_size": 10.8}, "CCSD(T) against ωB97M-V": {"on_each_member's_sign": {"agree": 3, "disagree": 0}, "on_each_pair's_order": {"agree": 3, "disagree": 0}, "mean_difference": 0.187, "mean_absolute_difference_as_percent_of_the_mean_size": 2.6, "mean_absolute_difference_in_changes_between_members_as_percent_of_their_mean_size": 9.5}}}, {"quantity": "the adiabatic ionisation energy, in eV", "methods_and_checks": ["Single points in PySCF, in a triple-zeta basis with diffuse functions (quadruple zeta for CCSD(T)), on ωB97X-D3(BJ) structures, with a shared spin–orbit shift and, unless the value is vertical, zero-point energy. A member may never have been made. Each ion has the lowest form that any start reached. Other isomers weren't searched for, and may lie lower. The check that follows covers only the members that are marked as within it. On 23 measured adiabatic ionisation energies of transition metals' compounds (small oxides, carbonyls, Cp compounds and three monofluorides), ωB97M-V is off by a mean of 0.22 eV (2.9%), which passes the limit of 5% that was set beforehand, as do its trends."], "members": [{"member": "Sc(OMe)", "note": "ωB97M-V is 0.42 eV from CCSD(T) for this value, so the main value is unsure. In the reference determinant of CCSD(T), Sc(OMe) is a mixture of spins (⟨S²⟩ is 0.22, against 0.00 for a pure singlet), which makes CCSD(T) and B2GP-PLYP-D3(BJ) less sure.", "ωB97M-V": 6.13, "PBE0-D3(BJ)": 6.04, "r²SCAN-D4": 5.88, "B2GP-PLYP-D3(BJ)": 6.26, "CCSD(T)": 6.55}, {"member": "Sc(OMe)2", "ωB97M-V": 5.68, "PBE0-D3(BJ)": 5.7, "r²SCAN-D4": 5.6, "B2GP-PLYP-D3(BJ)": 5.71, "CCSD(T)": 5.75}, {"member": "Sc(OMe)3", "note": "In r²SCAN-D4 the adiabatic ionisation energy is above the vertical one, by up to 0.18 eV in electronic energy, which a method's own lowest structures and states couldn't give. These are single points on ωB97X-D3(BJ)'s, so at least one of the two values is poor there.", "ωB97M-V": 8.9, "PBE0-D3(BJ)": 8.73, "r²SCAN-D4": 8.53, "B2GP-PLYP-D3(BJ)": 8.98, "CCSD(T)": 9.07}], "agreement": {"margin": 0.05, "all methods": {"on_each_member's_sign": {"agree": 3, "disagree": 0}, "on_each_pair's_order": {"agree": 3, "disagree": 0}}, "PBE0-D3(BJ) against ωB97M-V": {"on_each_member's_sign": {"agree": 3, "disagree": 0}, "on_each_pair's_order": {"agree": 3, "disagree": 0}, "mean_difference": -0.08, "mean_absolute_difference_as_percent_of_the_mean_size": 1.4, "mean_absolute_difference_in_changes_between_members_as_percent_of_their_mean_size": 5.9}, "r²SCAN-D4 against ωB97M-V": {"on_each_member's_sign": {"agree": 3, "disagree": 0}, "on_each_pair's_order": {"agree": 3, "disagree": 0}, "mean_difference": -0.233, "mean_absolute_difference_as_percent_of_the_mean_size": 3.4, "mean_absolute_difference_in_changes_between_members_as_percent_of_their_mean_size": 9.0}, "B2GP-PLYP-D3(BJ) against ωB97M-V": {"on_each_member's_sign": {"agree": 3, "disagree": 0}, "on_each_pair's_order": {"agree": 3, "disagree": 0}, "mean_difference": 0.08, "mean_absolute_difference_as_percent_of_the_mean_size": 1.2, "mean_absolute_difference_in_changes_between_members_as_percent_of_their_mean_size": 3.1}, "CCSD(T) against ωB97M-V": {"on_each_member's_sign": {"agree": 3, "disagree": 0}, "on_each_pair's_order": {"agree": 3, "disagree": 0}, "mean_difference": 0.22, "mean_absolute_difference_as_percent_of_the_mean_size": 3.2, "mean_absolute_difference_in_changes_between_members_as_percent_of_their_mean_size": 10.9}}}, {"quantity": "the adiabatic electron affinity, in eV", "methods_and_checks": ["Single points in PySCF, in a triple-zeta basis with diffuse functions (quadruple zeta for CCSD(T)), on ωB97X-D3(BJ) structures, with a shared spin–orbit shift and, unless the value is vertical, zero-point energy. A member may never have been made. Each ion has the lowest form that any start reached. Other isomers weren't searched for, and may lie lower. The check that follows covers only the members that are marked as within it. On 36 measured adiabatic electron affinities of transition metals' compounds (mostly oxides and carbonyls, with only two halides), ωB97M-V is off by a mean of 0.20 eV (9.8%), which passes the limit of 12% that was set beforehand, as do its trends."], "members": [{"member": "Sc(OMe)", "note": "In the reference determinant of CCSD(T), Sc(OMe) is a mixture of spins (⟨S²⟩ is 0.22, against 0.00 for a pure singlet), which makes CCSD(T) and B2GP-PLYP-D3(BJ) less sure.", "ωB97M-V": 0.42, "PBE0-D3(BJ)": 0.54, "r²SCAN-D4": 0.5, "B2GP-PLYP-D3(BJ)": 0.32, "CCSD(T)": 0.28}, {"member": "Sc(OMe)2", "ωB97M-V": 0.68, "PBE0-D3(BJ)": 0.57, "r²SCAN-D4": 0.49, "B2GP-PLYP-D3(BJ)": 0.63, "CCSD(T)": 0.82}, {"member": "Sc(OMe)3", "ωB97M-V": 0.19, "PBE0-D3(BJ)": 0.34, "r²SCAN-D4": 0.39, "B2GP-PLYP-D3(BJ)": 0.22, "CCSD(T)": 0.28}], "agreement": {"margin": 0.05, "all methods": {"on_each_member's_sign": {"agree": 3, "disagree": 0}, "on_each_pair's_order": {"agree": 1, "disagree": 0, "too_close_to_tell": 2}}, "PBE0-D3(BJ) against ωB97M-V": {"on_each_member's_sign": {"agree": 3, "disagree": 0}, "on_each_pair's_order": {"agree": 2, "disagree": 0, "too_close_to_tell": 1}, "mean_difference": 0.0533, "mean_absolute_difference_as_percent_of_the_mean_size": 29.5, "mean_absolute_difference_in_changes_between_members_as_percent_of_their_mean_size": 53.1}, "r²SCAN-D4 against ωB97M-V": {"on_each_member's_sign": {"agree": 3, "disagree": 0}, "on_each_pair's_order": {"agree": 2, "disagree": 0, "too_close_to_tell": 1}, "mean_difference": 0.03, "mean_absolute_difference_as_percent_of_the_mean_size": 36.4, "mean_absolute_difference_in_changes_between_members_as_percent_of_their_mean_size": 79.6}, "B2GP-PLYP-D3(BJ) against ωB97M-V": {"on_each_member's_sign": {"agree": 3, "disagree": 0}, "on_each_pair's_order": {"agree": 3, "disagree": 0}, "mean_difference": -0.04, "mean_absolute_difference_as_percent_of_the_mean_size": 14.0, "mean_absolute_difference_in_changes_between_members_as_percent_of_their_mean_size": 26.5}, "CCSD(T) against ωB97M-V": {"on_each_member's_sign": {"agree": 3, "disagree": 0}, "on_each_pair's_order": {"agree": 2, "disagree": 0, "too_close_to_tell": 1}, "mean_difference": 0.03, "mean_absolute_difference_as_percent_of_the_mean_size": 28.7, "mean_absolute_difference_in_changes_between_members_as_percent_of_their_mean_size": 57.1}}}, {"quantity": "the peak of the total cross section for ionisation by electrons, in Å²", "methods_and_checks": ["The binary-encounter-Bethe (BEB) model, on PySCF's Hartree–Fock orbitals with its threshold moved to DFT's ionisation energy, or on G₀W₀'s levels from ωB97X-D3(BJ). Both have core potentials beyond Ne. On 1 measured peak cross section of a transition metal's compound, BEB on Hartree–Fock's levels is off by 0.30 Å² (2.0%), but that is too few to judge."], "members": [{"member": "Sc(OMe)", "note": "In the reference determinant of CCSD(T), Sc(OMe) is a mixture of spins (⟨S²⟩ is 0.22, against 0.00 for a pure singlet), which makes CCSD(T) and B2GP-PLYP-D3(BJ) less sure.", "BEB on Hartree–Fock's levels": 9.5, "BEB on G₀W₀'s levels": 10.2}, {"member": "Sc(OMe)2", "BEB on Hartree–Fock's levels": 12.7, "BEB on G₀W₀'s levels": 14.5}, {"member": "Sc(OMe)3", "BEB on Hartree–Fock's levels": 16.4, "BEB on G₀W₀'s levels": 18.9}], "agreement": {"BEB on G₀W₀'s levels against BEB on Hartree–Fock's levels": {"on_each_member's_sign": {"agree": 3, "disagree": 0}, "on_each_pair's_order": {"agree": 3, "disagree": 0}, "mean_difference": 1.67, "mean_absolute_difference_as_percent_of_the_mean_size": 13.0, "mean_absolute_difference_in_changes_between_members_as_percent_of_their_mean_size": 26.1}}}, {"quantity": "the mean static electronic polarisability, in Å³", "methods_and_checks": ["ωB97M-V without its VV10 term, in PySCF, with all electrons in x2c-TZVPPall and diffuse functions. The polarisability is the electronic part alone, from the dipole in small static fields. The check that follows covers only the members that are marked as within it. On 16 measured polarisabilities (of hydrides, halides, three metallocenes and OsO4), ωB97M-V is off by a mean of 0.31 Å³ (3.6%), which passes the limit of 6% that was set beforehand, as do its trends."], "members": [{"member": "Sc(OMe)", "note": "In the reference determinant of CCSD(T), Sc(OMe) is a mixture of spins (⟨S²⟩ is 0.22, against 0.00 for a pure singlet), which makes CCSD(T) and B2GP-PLYP-D3(BJ) less sure.", "ωB97M-V": 18.6}, {"member": "Sc(OMe)2", "ωB97M-V": 18.5}, {"member": "Sc(OMe)3", "ωB97M-V": 13.2}]}]}